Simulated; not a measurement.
{"formula": "Ba2Au4InBi3", "space_group": "P-4m2", "property": "orbital make-up of the electronic states", "method": {"name": "r²SCAN+rVV10, with Löwdin's projections of the states", "program": "our DFT code", "known_error": "In our tests on 61 crystals, our DFT code and VASP agreed within 0.05 eV on a centre and 1 point on a share nine times in ten, but another choice of orbitals often changes a share by 10 to 60% of itself, and typically moves a centre by 0.1 eV, or by 0.3 for an early metal's d and 0.7 for a metal's p."}, "notes": ["Our DFT code projects the states on free atoms' orbitals, made orthogonal by Löwdin's method, and our own script averages over energy, so counts and shares are approximate.", "A shell's centre is the mean energy of the middle 80% of its filled states, over all its element's atoms, and its marks are the means around their 10% and 90% points. Its count includes its share of the bonds, so a formally empty shell has one too.", "Energies are from the Fermi level, and states are counted down to −12 eV, or −17 for Ba 5p, In 5s, In 5p, Bi 6s and Bi 6p. A shell may have gaps between its marks, so its centre is a mean and needn't be a level. Weight in a distant band can pull a mark far out, and the centre too.", "Densities of states are of both spins, and are converged to about 5%, except beside narrow peaks and in dips. Those at the Fermi level are averaged over about 0.1 eV, so beside a steep edge they take in its tail.", "The rest of the states lies in shells that aren't named, such as most elements' outer s, or in no orbital, as between the atoms. Most metals' empty p shells aren't projected on, so their neighbours' counts and shares take in part of that weight.", "The empty d shell of Ba is projected on for the shares, and not for the counts.", "The d shell of Ba is wide enough to take in part of the neighbours' states, so its weight at the Fermi level can be too high.", "These states are calculated without spin–orbit coupling, which would split Au 5d, Ba 5p, Bi 6p and In 5p."], "values": {"filled_shells": {"Ba 5p": {"electrons_per_atom": 6.0, "centre_eV": -14.0, "lower_mark_eV": -14.1, "upper_mark_eV": -13.6}, "Au 5d": {"electrons_per_atom": 9.7, "centre_eV": -4.72, "lower_mark_eV": -5.6, "upper_mark_eV": -3.5}, "In 5s": {"electrons_per_atom": 1.6, "centre_eV": -5.17, "lower_mark_eV": -7.3, "upper_mark_eV": -1.0}, "In 5p": {"electrons_per_atom": 2.3, "centre_eV": -2.74, "lower_mark_eV": null, "upper_mark_eV": -0.3}, "Bi 6s": {"electrons_per_atom": 1.8, "centre_eV": -11.2, "lower_mark_eV": -12.1, "upper_mark_eV": -5.0}, "Bi 6p": {"electrons_per_atom": 3.8, "centre_eV": -3.12, "lower_mark_eV": -6.0, "upper_mark_eV": -0.6}}, "states_at_the_fermi_level_per_eV_per_atom": 0.33, "mean_states_per_eV_per_atom_in_ranges_from_the_fermi_level": {"−1.5 to 0 eV": 0.45, "−0.3 to 0 eV": 0.4, "0 to 0.3 eV": 0.36, "0 to 1.5 eV": 0.32}, "shares_at_the_fermi_level_percent": {"Bi 6p": 39, "Ba 5d": 18, "In 5p": 15, "Au 5d": 11, "In 5s": 4, "Bi 6s": 2, "the rest": 11}, "states_at_the_fermi_level_per_eV_per_atom_of_its_element": {"Ba 5d": 0.3, "Au 5d": 0.096, "In 5s": 0.13, "In 5p": 0.51, "Bi 6s": 0.02, "Bi 6p": 0.43}}, "structure": {"cell": {"a": 4.951, "c": 11.356}, "sites": [["Ba", "2g", 0, 0.5, 0.2371], ["Au", "1a", 0, 0, 0], ["Au", "1b", 0.5, 0.5, 0], ["Au", "2g", 0, 0.5, 0.6248], ["In", "1c", 0.5, 0.5, 0.5], ["Bi", "1d", 0, 0, 0.5], ["Bi", "2g", 0, 0.5, 0.8701]], "relaxed_in": "r²SCAN+rVV10", "starting_structure": "a calculated one from the Alexandria database"}, "ground_state": {"method": "r²SCAN+rVV10", "program": "our DFT code", "energy_above_hull_meV_per_atom": 42, "magnetic_order": "none"}, "notes_on_the_results": {"notes": ["Part of In 5p lies far down, among the s bands, which pull its lower mark down to −8.4 eV, so that isn't given as a value.", "Within 1.5 eV of the Fermi level the density of states, per eV and atom and averaged over about 0.1 eV, is highest (0.60) at the lower end of that range. Within 1.5 eV of the Fermi level it is lowest (0.17) at +1.05 eV."]}, "run_times": {"this_property": ["Our DFT code, r²SCAN+rVV10 single point with density of states, 2 runs (10 atoms, 147 k-points, 1,014-point k-mesh for the density of states): 36 to 40 s each on 16 vCPUs (AMD EPYC).", "Of these, the runs added for the analysis of the shells (methods run: r²SCAN+rVV10) used 11 vCPU-minutes.", "Of these, the runs added for the analysis of the Fermi level (methods run: r²SCAN+rVV10) used 9.6 vCPU-minutes.", "A calculation may also rest on runs that weren't added for it."]}}